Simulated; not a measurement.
{"formula": "K6TiF12", "space_group": "R-3", "property": "Bader charges", "method": {"name": "r²SCAN, with Bader's analysis of the density", "program": "our DFT code", "known_error": "In our tests on over 100 crystals, our DFT code's and VASP's mean charges of an element differed by 0.01 e in the median, and by about 0.3 e at most, in perchlorates, where our DFT code's match a calculation with all the electrons."}, "notes": ["Sites are numbered by element in the order of the structure's list, and are given only where an element's atoms differ by 0.05 e or more.", "A Bader charge is not an oxidation state: in a salt it's usually smaller, and in an alloy it also counts how the atoms share the space.", "Our own script averages the atoms' charges, and gives any maximum of the density on a bond between two like atoms of a non-metal or metalloid to those atoms.", "Electrons between the atoms, as in an electride, count as an atom's unless the density has a maximum there.", "The remaining notes are on the crystal's structure and ground state.", "r²SCAN can give a metal moments that are too large, or that the real one lacks, and can choose the wrong order."], "caution": "The crystal's structure or ground state is in some doubt; see the notes after the results.", "structure": {"cell": {"a": 10.896, "c": 10.353}, "sites": [["K", "18f", 0.069, 0.4771, 0.3199], ["Ti", "3a", 0, 0, 0], ["F", "18f", 0.0438, 0.1596, 0.8982], ["F", "18f", 0.0731, 0.2536, 0.3991]], "relaxed_in": "r²SCAN", "starting_structure": "a calculated one from the Alexandria database"}, "values": {"mean_charges_e": {"K": 0.9, "Ti": 2.55, "F": -0.66}, "charges_of_unlike_sites_e": {"F1": -0.73, "F2": -0.59}, "mean_basin_volumes_Å3": {"K": 19.6, "Ti": 6.5, "F": 17.3}}, "ground_state": {"method": "r²SCAN", "program": "our DFT code", "energy_above_hull_meV_per_atom": 62, "magnetic_order": "ferromagnetic", "kind_of_order_is_decided_in_this_method": false}, "notes_on_the_results": {"notes": ["The basins leave out 6% of the cell, where the density is under 0.001 electrons per bohr³.", "The remaining notes are on the crystal's structure and ground state.", "The magnetic order is undecided, since the lowest states are too close to rank with confidence.", "The ground state's Fermi level lies less than 0.1 eV above a gap of about 1.1 eV, with 1 electron between them for every 19 atoms, and less than 0.1 eV below a gap of about 3.4 eV, with 2 holes between them for every 19 atoms. The crystal's carriers and moments are those of holes in its anions' p bands. A functional without exact exchange spreads such holes too far, and so can a hybrid on the same symmetric structure. A real crystal would probably trap them, on single anions or in bonds between two, and not be a magnetic metal."]}, "run_times": {"this_property": ["Our DFT code, r²SCAN single point with Bader charges (19 atoms, 324 k-points, spin-polarised): 60 s on 16 vCPUs (Intel Xeon)."]}}